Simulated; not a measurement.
{"series": "recombinative desorption, as the reaction changes (crystal: GaN; face: (0001)-2×2 with N adatoms; cover of the other sites: H; site: an adatom and the nearest rest atom)", "what_changes": "the reaction", "about": "These values are gathered from the members' own records, and the series may have further members that aren't given here. A pair of members is compared in the methods that have both. The methods disagree on it if two put it in opposite orders, each by more than any stated margin, and it's otherwise too close to tell if one is within that margin. Signs are counted likewise. A percentage is null where the mean size is within the margin. Agreement between methods doesn't show that they're right.", "quantities": [{"quantity": "the barrier from the lowest earlier minimum on the surface to the saddle, in eV", "methods_and_checks": ["Plane-wave PAW DFT on slabs in the DFT code, with no zero-point terms. A learned potential proposed the structures, r²SCAN+rVV10 converged them, and any other method is a single point on those. This sort of step missed our check against measurements. Against 6 measured barriers to the desorption of H₂ from Si, Ge and diamond, and of HCl and HBr from Ge, with zero-point terms added and the lowest of our mechanisms for each, r²SCAN+rVV10 was off by 0.33 eV on average (15% of their mean size), and too high in 4. On the same structures the error was 0.34 eV (15%) in HSE06-D3(BJ), 0.43 eV (19%) in rev-vdW-DF2, 0.49 eV (21%) in RPBE. Of 8 differences over 0.3 eV between those cases, r²SCAN+rVV10 had the right sign in 8, and was off by 0.63 eV (39%) on average. Most of the references rest on desorption peaks with an assumed prefactor, and are uncertain by about 15%. The largest misses, on diamond, are each for one mechanism. RPBE has no dispersion term, so can put a state that dispersion binds, as it does a large adsorbed molecule, far too high. The methods' agreement is therefore also counted without it."], "members": [{"member": "CH₃* + H* → CH₄(g), at an adatom and the nearest rest atom (N–CH₃ and Ga–H)", "note": "Its own record lists a doubt.", "r²SCAN+rVV10": 3.77, "HSE06-D3(BJ)": 4.06, "rev-vdW-DF2": 3.84, "RPBE": 3.7}, {"member": "Cl* + H* → HCl(g), at an adatom and the nearest rest atom (N–H and Ga–Cl)", "note": "The path rises with no saddle."}, {"member": "C₂H₅* + H* → C₂H₆(g), at an adatom and the nearest rest atom (N–C₂H₅ and Ga–H)", "r²SCAN+rVV10": 3.76, "HSE06-D3(BJ)": 4.05, "rev-vdW-DF2": 3.74, "RPBE": 3.59}, {"member": "H* + H* → H₂(g), at an adatom and the nearest rest atom (N–H and Ga–H)", "r²SCAN+rVV10": 3.11, "HSE06-D3(BJ)": 3.2, "rev-vdW-DF2": 2.89, "RPBE": 2.88, "ωB97M-V": 3.44}, {"member": "NH₂* + H* → NH₃(g), at an adatom and the nearest rest atom (N–H and Ga–NH₂)", "r²SCAN+rVV10": 1.86, "HSE06-D3(BJ)": 1.92, "rev-vdW-DF2": 1.7, "RPBE": 1.71, "ωB97M-V": 2.11}, {"member": "OH* + H* → H₂O(g), at an adatom and the nearest rest atom (N–H and Ga–OH)", "note": "Its value was withheld."}, {"member": "SiH₃* + H* → SiH₄(g), at an adatom and the nearest rest atom (N–SiH₃ and Ga–H)", "r²SCAN+rVV10": 3.04, "HSE06-D3(BJ)": 3.09, "rev-vdW-DF2": 2.83, "RPBE": 2.77, "ωB97M-V": 3.19}], "agreement": {"margin": 0.03, "all methods but RPBE": {"on_each_member's_sign": {"agree": 5, "disagree": 0}, "on_each_pair's_order": {"agree": 9, "disagree": 0, "too_close_to_tell": 1}}, "all methods": {"on_each_member's_sign": {"agree": 5, "disagree": 0}, "on_each_pair's_order": {"agree": 9, "disagree": 0, "too_close_to_tell": 1}}, "HSE06-D3(BJ) against r²SCAN+rVV10": {"on_each_member's_sign": {"agree": 5, "disagree": 0}, "on_each_pair's_order": {"agree": 9, "disagree": 0, "too_close_to_tell": 1}, "mean_difference": 0.156, "mean_absolute_difference_as_percent_of_the_mean_size": 5.0, "mean_absolute_difference_in_changes_between_members_as_percent_of_their_mean_size": 15.6}, "rev-vdW-DF2 against r²SCAN+rVV10": {"on_each_member's_sign": {"agree": 5, "disagree": 0}, "on_each_pair's_order": {"agree": 9, "disagree": 0, "too_close_to_tell": 1}, "mean_difference": -0.108, "mean_absolute_difference_as_percent_of_the_mean_size": 4.4, "mean_absolute_difference_in_changes_between_members_as_percent_of_their_mean_size": 17.0}, "ωB97M-V against r²SCAN+rVV10": {"on_each_member's_sign": {"agree": 3, "disagree": 0}, "on_each_pair's_order": {"agree": 3, "disagree": 0}, "mean_difference": 0.243, "mean_absolute_difference_as_percent_of_the_mean_size": 9.1, "mean_absolute_difference_in_changes_between_members_as_percent_of_their_mean_size": 14.4}, "RPBE against r²SCAN+rVV10": {"on_each_member's_sign": {"agree": 5, "disagree": 0}, "on_each_pair's_order": {"agree": 9, "disagree": 0, "too_close_to_tell": 1}, "mean_difference": -0.178, "mean_absolute_difference_as_percent_of_the_mean_size": 5.7, "mean_absolute_difference_in_changes_between_members_as_percent_of_their_mean_size": 10.6}}}, {"quantity": "the largest rise on the whole way from the reactants to the products, any desorption included, in eV", "methods_and_checks": ["Plane-wave PAW DFT on slabs in the DFT code, with no zero-point terms. A learned potential proposed the structures, r²SCAN+rVV10 converged them, and any other method is a single point on those. This sort of step missed our check against measurements. Against 6 measured barriers to the desorption of H₂ from Si, Ge and diamond, and of HCl and HBr from Ge, with zero-point terms added and the lowest of our mechanisms for each, r²SCAN+rVV10 was off by 0.33 eV on average (15% of their mean size), and too high in 4. On the same structures the error was 0.34 eV (15%) in HSE06-D3(BJ), 0.43 eV (19%) in rev-vdW-DF2, 0.49 eV (21%) in RPBE. Of 8 differences over 0.3 eV between those cases, r²SCAN+rVV10 had the right sign in 8, and was off by 0.63 eV (39%) on average. Most of the references rest on desorption peaks with an assumed prefactor, and are uncertain by about 15%. The largest misses, on diamond, are each for one mechanism. RPBE has no dispersion term, so can put a state that dispersion binds, as it does a large adsorbed molecule, far too high. The methods' agreement is therefore also counted without it."], "members": [{"member": "CH₃* + H* → CH₄(g), at an adatom and the nearest rest atom (N–CH₃ and Ga–H)", "note": "Its own record lists a doubt.", "r²SCAN+rVV10": 3.77, "HSE06-D3(BJ)": 4.06, "rev-vdW-DF2": 3.84, "RPBE": 3.7}, {"member": "Cl* + H* → HCl(g), at an adatom and the nearest rest atom (N–H and Ga–Cl)", "note": "No saddle was found.", "r²SCAN+rVV10": 4.6, "HSE06-D3(BJ)": 4.67, "rev-vdW-DF2": 4.23, "RPBE": 3.74, "ωB97M-V": 4.73}, {"member": "C₂H₅* + H* → C₂H₆(g), at an adatom and the nearest rest atom (N–C₂H₅ and Ga–H)", "r²SCAN+rVV10": 3.76, "HSE06-D3(BJ)": 4.05, "rev-vdW-DF2": 3.74, "RPBE": 3.59}, {"member": "H* + H* → H₂(g), at an adatom and the nearest rest atom (N–H and Ga–H)", "r²SCAN+rVV10": 3.11, "HSE06-D3(BJ)": 3.2, "rev-vdW-DF2": 2.89, "RPBE": 2.88, "ωB97M-V": 3.44}, {"member": "NH₂* + H* → NH₃(g), at an adatom and the nearest rest atom (N–H and Ga–NH₂)", "r²SCAN+rVV10": 3.22, "HSE06-D3(BJ)": 3.23, "rev-vdW-DF2": 2.92, "RPBE": 2.4, "ωB97M-V": 3.35}, {"member": "OH* + H* → H₂O(g), at an adatom and the nearest rest atom (N–H and Ga–OH)", "note": "Its value was withheld."}, {"member": "SiH₃* + H* → SiH₄(g), at an adatom and the nearest rest atom (N–SiH₃ and Ga–H)", "r²SCAN+rVV10": 3.55, "HSE06-D3(BJ)": 3.7, "rev-vdW-DF2": 3.27, "RPBE": 2.77, "ωB97M-V": 3.72}], "agreement": {"margin": 0.03, "all methods but RPBE": {"on_each_member's_sign": {"agree": 6, "disagree": 0}, "on_each_pair's_order": {"agree": 13, "disagree": 1, "too_close_to_tell": 1}}, "all methods": {"on_each_member's_sign": {"agree": 6, "disagree": 0}, "on_each_pair's_order": {"agree": 12, "disagree": 2, "too_close_to_tell": 1}}, "HSE06-D3(BJ) against r²SCAN+rVV10": {"on_each_member's_sign": {"agree": 6, "disagree": 0}, "on_each_pair's_order": {"agree": 13, "disagree": 0, "too_close_to_tell": 2}, "mean_difference": 0.15, "mean_absolute_difference_as_percent_of_the_mean_size": 4.1, "mean_absolute_difference_in_changes_between_members_as_percent_of_their_mean_size": 22.8}, "rev-vdW-DF2 against r²SCAN+rVV10": {"on_each_member's_sign": {"agree": 6, "disagree": 0}, "on_each_pair's_order": {"agree": 13, "disagree": 0, "too_close_to_tell": 2}, "mean_difference": -0.187, "mean_absolute_difference_as_percent_of_the_mean_size": 5.7, "mean_absolute_difference_in_changes_between_members_as_percent_of_their_mean_size": 33.3}, "ωB97M-V against r²SCAN+rVV10": {"on_each_member's_sign": {"agree": 4, "disagree": 0}, "on_each_pair's_order": {"agree": 5, "disagree": 1}, "mean_difference": 0.19, "mean_absolute_difference_as_percent_of_the_mean_size": 5.2, "mean_absolute_difference_in_changes_between_members_as_percent_of_their_mean_size": 13.3}, "RPBE against r²SCAN+rVV10": {"on_each_member's_sign": {"agree": 6, "disagree": 0}, "on_each_pair's_order": {"agree": 12, "disagree": 2, "too_close_to_tell": 1}, "mean_difference": -0.488, "mean_absolute_difference_as_percent_of_the_mean_size": 13.3, "mean_absolute_difference_in_changes_between_members_as_percent_of_their_mean_size": 69.3}}}, {"quantity": "the reaction energy, in eV", "methods_and_checks": ["Plane-wave PAW DFT on slabs in the DFT code, with no zero-point terms. A learned potential proposed the structures, r²SCAN+rVV10 converged them, and any other method is a single point on those. This sort of step missed our check against measurements. Against 6 measured barriers to the desorption of H₂ from Si, Ge and diamond, and of HCl and HBr from Ge, with zero-point terms added and the lowest of our mechanisms for each, r²SCAN+rVV10 was off by 0.33 eV on average (15% of their mean size), and too high in 4. On the same structures the error was 0.34 eV (15%) in HSE06-D3(BJ), 0.43 eV (19%) in rev-vdW-DF2, 0.49 eV (21%) in RPBE. Of 8 differences over 0.3 eV between those cases, r²SCAN+rVV10 had the right sign in 8, and was off by 0.63 eV (39%) on average. Most of the references rest on desorption peaks with an assumed prefactor, and are uncertain by about 15%. The largest misses, on diamond, are each for one mechanism. RPBE has no dispersion term, so can put a state that dispersion binds, as it does a large adsorbed molecule, far too high. The methods' agreement is therefore also counted without it."], "members": [{"member": "CH₃* + H* → CH₄(g), at an adatom and the nearest rest atom (N–CH₃ and Ga–H)", "note": "Its own record lists a doubt.", "r²SCAN+rVV10": 1.94, "HSE06-D3(BJ)": 2.05, "rev-vdW-DF2": 1.83, "RPBE": 1.36}, {"member": "Cl* + H* → HCl(g), at an adatom and the nearest rest atom (N–H and Ga–Cl)", "r²SCAN+rVV10": 4.6, "HSE06-D3(BJ)": 4.67, "rev-vdW-DF2": 4.23, "RPBE": 3.74, "ωB97M-V": 4.73}, {"member": "C₂H₅* + H* → C₂H₆(g), at an adatom and the nearest rest atom (N–C₂H₅ and Ga–H)", "r²SCAN+rVV10": 2.2, "HSE06-D3(BJ)": 2.3, "rev-vdW-DF2": 2.07, "RPBE": 1.43}, {"member": "H* + H* → H₂(g), at an adatom and the nearest rest atom (N–H and Ga–H)", "r²SCAN+rVV10": 3.05, "HSE06-D3(BJ)": 3.14, "rev-vdW-DF2": 2.79, "RPBE": 2.55, "ωB97M-V": 3.21}, {"member": "NH₂* + H* → NH₃(g), at an adatom and the nearest rest atom (N–H and Ga–NH₂)", "r²SCAN+rVV10": 3.22, "HSE06-D3(BJ)": 3.23, "rev-vdW-DF2": 2.92, "RPBE": 2.4, "ωB97M-V": 3.35}, {"member": "OH* + H* → H₂O(g), at an adatom and the nearest rest atom (N–H and Ga–OH)", "note": "Its own record lists a doubt.", "r²SCAN+rVV10": 3.61, "HSE06-D3(BJ)": 3.57, "rev-vdW-DF2": 3.28, "RPBE": 2.85, "ωB97M-V": 3.7}, {"member": "SiH₃* + H* → SiH₄(g), at an adatom and the nearest rest atom (N–SiH₃ and Ga–H)", "r²SCAN+rVV10": 3.55, "HSE06-D3(BJ)": 3.7, "rev-vdW-DF2": 3.27, "RPBE": 2.75, "ωB97M-V": 3.72}], "agreement": {"margin": 0.03, "all methods but RPBE": {"on_each_member's_sign": {"agree": 7, "disagree": 0}, "on_each_pair's_order": {"agree": 20, "disagree": 1}}, "all methods": {"on_each_member's_sign": {"agree": 7, "disagree": 0}, "on_each_pair's_order": {"agree": 19, "disagree": 2}}, "HSE06-D3(BJ) against r²SCAN+rVV10": {"on_each_member's_sign": {"agree": 7, "disagree": 0}, "on_each_pair's_order": {"agree": 20, "disagree": 1}, "mean_difference": 0.07, "mean_absolute_difference_as_percent_of_the_mean_size": 2.6, "mean_absolute_difference_in_changes_between_members_as_percent_of_their_mean_size": 7.1}, "rev-vdW-DF2 against r²SCAN+rVV10": {"on_each_member's_sign": {"agree": 7, "disagree": 0}, "on_each_pair's_order": {"agree": 20, "disagree": 0, "too_close_to_tell": 1}, "mean_difference": -0.254, "mean_absolute_difference_as_percent_of_the_mean_size": 8.0, "mean_absolute_difference_in_changes_between_members_as_percent_of_their_mean_size": 10.8}, "ωB97M-V against r²SCAN+rVV10": {"on_each_member's_sign": {"agree": 5, "disagree": 0}, "on_each_pair's_order": {"agree": 9, "disagree": 0, "too_close_to_tell": 1}, "mean_difference": 0.136, "mean_absolute_difference_as_percent_of_the_mean_size": 3.8, "mean_absolute_difference_in_changes_between_members_as_percent_of_their_mean_size": 5.4}, "RPBE against r²SCAN+rVV10": {"on_each_member's_sign": {"agree": 7, "disagree": 0}, "on_each_pair's_order": {"agree": 20, "disagree": 1}, "mean_difference": -0.727, "mean_absolute_difference_as_percent_of_the_mean_size": 23.0, "mean_absolute_difference_in_changes_between_members_as_percent_of_their_mean_size": 14.2}}}]}